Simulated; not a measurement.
{"step": "SiN(CH3)2* → N(CH3)2* + Si*", "face": "Mo(321)", "about": "Part of a network of reactions for the thermal atomic layer deposition of Mo on itself. The slab was cut from the crystal at rev-vdW-DF2's lattice (a = 3.149 Å), and is 8.2 Å thick, with its lowest 45% of atoms held. It has narrow (110) terraces, between close-packed steps. In rev-vdW-DF2's tests of this slab with Cl, CO and an adatom, a finer k-mesh than the energies' moved an energy of adsorption by up to 0.02 eV (0.9%), a wider cell (where the site was the same) by 0.010 eV (0.5%), and more held layers by 0.007 eV (0.4%), where the percentages are of those energies' mean size.", "method": "Plane-wave PAW DFT in our DFT code. rev-vdW-DF2 made the structures and vibrations, from starts that learned potentials proposed, and r²SCAN+rVV10, optB88-vdW and RPBE are single points on those structures. optB88-vdW is close kin to rev-vdW-DF2, so their agreement shows little, and RPBE has no dispersion, so it binds large fragments too weakly. A star marks what is adsorbed. Each fragment is alone in its cell on a clean face, where a film that grows is crowded and rough. Energies are electronic, with no zero-point energy unless they say so. The slab is Mo66, with its lowest 30 atoms held, in a cell of 1.11 nm² by 25 Å, with a dipole correction. Its k-mesh is 2×2 shifted for structures and 3×3 for energies, which are extrapolated from a Gaussian smearing of 0.2 eV. Each energy had a search for lower electronic states. rev-vdW-DF2's also tested for a magnet, and the other methods have spin only where it found one. Wavenumbers are with the slab held still, so by the reduced mass the stretch of a bond to one of its atoms is too low, by up to about half where that atom is much the lighter. Reactants and products are each at their lowest found, and apart, from runs that aren't among those timed here. Atoms count as bonded within 1.22 times the sum of their covalent radii plus 0.1 Å, and hollows of different stacking aren't told apart.", "search": "The learned potential PET-MAD began 18 scans and 40 guesses with the bonds half made, and refined the lowest, which it also tried at 24 other places. Another learned potential climbed from 32 copies of the lowest tops. DFT tried 3 of the lowest paths, and a lower one may exist. Moves between sites and conformers are taken to be faster than the step. One calculator jumped between all these structures, which is the likely cause of any warning on its trajectory's energy.", "known_errors": ["Against 15 barriers of small molecules on Ru, Rh, Ir and NiAl, derived from measurements (three are those of functionals that match molecular beams, one of them RPBE), the mean absolute error was 0.41 eV (46% of the mean size) in rev-vdW-DF2, 0.50 (55%) in r²SCAN+rVV10, 0.35 (39%) in optB88-vdW and 0.16 (18%) in RPBE. On average rev-vdW-DF2 put the 7 from the gas 0.56 eV (77%) too low, the 5 splittings on the surface 0.29 eV (31%) too low and the 3 recombinations 0.28 eV (22%) too high. In rev-vdW-DF2, 29 differences between them of over 0.2 eV (0.87 on average) were 58% off, and 86% had the right sign. So rev-vdW-DF2 missed our pass mark (0.2 eV and 25%, with differences under 50% off and 85% right in sign). RPBE met it. Trends between faces are barely tested. No measured case had a halogen, a precursor or a large ligand, or was on Mo or a silicide.", "A random 162 steps were searched again on PET-MAD alone, about three times as hard and from another seed. In rev-vdW-DF2 its top was over 0.1 eV lower (about 14% of a typical barrier) in 24, and that much higher in 11. Only 10 of the lower ones were converged saddles that lead to the products, and those were at most 0.5 eV lower.", "As a test of the program alone, VASP made r²SCAN+rVV10 single points on the same structures for 1099 steps of smaller fragments without spin. Its barriers differed from our DFT code's by a mean 0.004 eV (0.6% of their mean size), and by at most 0.03."], "outcome": "The top is a saddle that was converged on DFT's forces, with a negative curvature along its mode. DFT relaxations from its two sides gave the structures before and after it. Those could stop at 0.05 eV/Å, so either may be a shelf and no true minimum.", "top_above_the_reactants_eV": {"rev-vdW-DF2": 0.45, "r²SCAN+rVV10": 0.58, "optB88-vdW": 0.42, "RPBE": 0.42, "range": "0.16 eV, 34% of their mean size (0.16 eV without RPBE)"}, "reaction_energy_eV": {"rev-vdW-DF2": -0.83, "r²SCAN+rVV10": -0.86, "optB88-vdW": -0.85, "RPBE": -0.87, "range": "0.04 eV, 5% of their mean size (0.03 eV without RPBE)", "signs": "agree"}, "rates": {"about": "By transition-state theory, at kT/h over the highest in free energy of the top and the two sides, with no tunnelling, diffusion or count of equivalent paths. Where two fragments meet, a constant is per site, and is to be multiplied by both coverages. The adsorbate's atoms vibrate harmonically on a rigid slab, with imaginary modes and those under 50 cm⁻¹ raised to that, which understates the entropy of what is loosely bound.", "°C": [200, 300, 400], "forward": {"rev-vdW-DF2_zero_point_change_to_the_top_eV": -0.05, "rev-vdW-DF2_prefactor_over_the_top_at_300_°C_per_s": "1.4e+13", "log10_rate_constant_per_s": {"rev-vdW-DF2": [8.9, 9.7, 10.2], "r²SCAN+rVV10": [7.5, 8.5, 9.2], "optB88-vdW": [9.1, 9.9, 10.4], "RPBE": [9.2, 9.9, 10.4], "range": [1.7, 1.4, 1.2], "range_without_RPBE": [1.6, 1.4, 1.2]}}, "backward": {"rev-vdW-DF2_zero_point_change_to_the_top_eV": -0.03, "rev-vdW-DF2_prefactor_over_the_top_at_300_°C_per_s": "7.3e+12", "log10_rate_constant_per_s": {"rev-vdW-DF2": [-0.4, 1.9, 3.6], "r²SCAN+rVV10": [-2.2, 0.5, 2.4], "optB88-vdW": [-0.5, 1.9, 3.6], "RPBE": [-0.6, 1.8, 3.5], "range": [1.8, 1.4, 1.2], "range_without_RPBE": [1.8, 1.4, 1.2]}}}, "in_rev-vdW-DF2": {"apart": {"SiN(CH3)2*": "N to 1 Mo; Si to 5 Mo", "N(CH3)2*": "N to 2 Mo", "Si*": "Si to 6 Mo"}, "along_the_path": {"before": {"eV_against_the_top_on_the_structures_mesh": -0.19, "parting_N5–Si10_Å": 1.9, "bonded": "N to 1 Mo; Si to 6 Mo"}, "top": {"eV_against_the_top_on_the_structures_mesh": 0.0, "parting_N5–Si10_Å": 2.37, "bonded": "N to 1 Mo; Si to 6 Mo"}, "after": {"eV_against_the_top_on_the_structures_mesh": -1.33, "parting_N5–Si10_Å": 4.06, "bonded": "N to 2 Mo; Si to 6 Mo"}}, "at_the_top": {"bonds_to_the_slab_Å": {"N5–Mo(s)": [2.1], "Si10–Mo(s)": [2.48, 2.63, 2.65, 2.83, 2.92, 3.02]}, "own_bonds_Å": {"C1–N5": 1.46, "N5–C6": 1.47, "N5–Si10": 2.37}, "bader_charge_e": -0.61, "bader_charges_e": {"C1": 0.31, "N5": -1.11, "C6": 0.31, "Si10": -0.14}, "work_function_eV": {"clean": 4.45, "with_it": 4.07}, "d_band_centre_of_the_bonded_atoms_when_clean_eV": -0.2, "largest_move_of_a_slab_atom_Å": 0.23, "wavenumbers_cm-1": "227i 66 92 117 170 197 221 227 254 275 310 470 886 1013 1056 1094 1118 1195 1372 1392 1405 1418 1423 1438 2862 2880 2917 2940 2947 2959", "structure_Å": "C1 0.00 0.00 2.44; H2 0.13 0.70 1.60; H3 -0.99 0.20 2.91; H4 0.78 0.19 3.20; N5 0.08 -1.38 1.96; C6 0.07 -2.32 3.09; H7 -0.85 -2.22 3.68; H8 0.94 -2.14 3.75; H9 0.13 -3.36 2.72; Si10 2.07 -1.72 0.72; Mo(s) -0.67 -2.15 0.16; Mo(s) 1.18 -1.42 -1.58; Mo(s) 3.26 -3.31 -1.42; Mo(s) 4.17 -0.91 -0.68; Mo(s) 2.18 0.95 -0.69; Mo(s) 1.24 -4.12 0.01"}}, "run_times": ["a search for a fragment's poses with the learned potential PET-MAD (76 atoms): 269 s on 16 vCPUs (Intel Xeon).", "a search for a step's saddles with the learned potential PET-MAD (76 atoms): 634 s on 16 vCPUs (AMD EPYC).", "rev-vdW-DF2 search for a saddle and its ends in our DFT code, with the learned potential PET-MAD choosing the steps (76 atoms): 801 s on 16 vCPUs (AMD EPYC).", "rev-vdW-DF2 relaxation of a slab in our DFT code (66 atoms): 29 s on 16 vCPUs (AMD EPYC).", "rev-vdW-DF2 single point on a slab in our DFT code, with a search for lower electronic states, 3 runs (66 to 76 atoms): 16 to 666 s each on 16 vCPUs (AMD EPYC, Intel Xeon).", "r²SCAN+rVV10 single point on a slab in our DFT code, with a search for lower electronic states, 2 runs (66 to 76 atoms): 117 to 483 s each on 16 vCPUs (AMD EPYC, Intel Xeon).", "optB88-vdW single point on a slab in our DFT code, with a search for lower electronic states, 2 runs (66 to 76 atoms): 36 to 67 s each on 16 vCPUs (AMD EPYC).", "RPBE single point on a slab in our DFT code, with a search for lower electronic states, 2 runs (66 to 76 atoms): 34 to 44 s each on 16 vCPUs (AMD EPYC).", "searches for saddles and their ends with a learned potential, and not DFT (76 atoms): 31 s on one shared H100.", "rev-vdW-DF2 force constants of an adsorbate by finite differences in our DFT code, 2 runs (76 atoms): 598 to 1,811 s each on 16 vCPUs (AMD EPYC, Intel Xeon)."]}